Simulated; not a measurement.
{"formula": "TlCl", "space_group": "Pm-3m", "property": "the elastic constants, and the bulk, shear and Young's moduli", "method": {"name": "small strains, starting from the crystal as relaxed in LDA", "program": "our DFT code", "run_in": "LDA", "as_run": ["Our DFT code strained the relaxed crystal, in LDA."], "in_general": "The cell is strained slightly along each independent direction, its atoms are relaxed, and the elastic constants are read from the stresses, in the ground state's own method and magnetic order. The moduli are Hill's means for a dense polycrystal at 0 K. They say how a perfect crystal gives at first, and nothing of when it yields or breaks. Our DFT code, VASP or ABINIT gives the forces and stresses, and our own scripts fit the constants to them. Outside our DFT code they also relax the atoms, and they correct VASP's stress for its cutoff."}, "notes": ["Our DFT code strained the relaxed crystal, in LDA."], "values": {"bulk_modulus_in_GPa": 38, "shear_modulus_in_GPa": 14, "Young's_modulus_in_GPa": 37}, "structure": {"cell": {"a": 3.694}, "sites": [["Tl", "1a", 0, 0, 0], ["Cl", "1b", 0.5, 0.5, 0.5]], "relaxed_in": "LDA", "starting_structure": "a measured one from the Crystallography Open Database"}, "notes_on_the_results": {"notes": ["Elastic constants in GPa (atoms relaxed under strains of about 1%): C₁₁ = 55.1, C₁₂ = 29.0, C₄₄ = 14.6.", "A polycrystal, by Hill's mean: bulk modulus 37.7 GPa, shear modulus 14.0 GPa, Young's modulus 37.3 GPa, Poisson's ratio 0.33."]}, "run_times": {"this_calculation": ["Our DFT code, LDA relaxation in a fixed cell for the elastic constants, 2 runs (2 atoms, 500 k-points, 1 step): 1 to 10 s each on 4 vCPUs (Intel Xeon)."]}}